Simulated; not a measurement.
{"material": "amorphous La₀.₆Al₀.₄O₁.₅ on InGaSb₂", "family": "amorphous insulators on silicon, germanium and other cubic channels", "design": {"channel": "InGaSb2", "host": "La", "guest": "Al", "share": 0.4, "nitrogen": 0}, "what": "one periodic stack of amorphous La₀.₆Al₀.₄O₁.₅ and InGaSb₂(001), with two interfaces", "formula": "Al26Ga24In24La40O111Sb40", "method": "A stack is periodic, with two abrupt interfaces on InGaSb₂(001), and has no native oxide, interlayer, hydrogen or fixed charge. Both of the channel's faces end in Ga and In. The insulator has just enough extra anions to take the electrons of the faces' cut bonds. The channel is an unstrained, ordered cell of eight atoms, and not a random alloy. The insulator was melted and quenched between the faces by the learned potential PET-MAD, with every mass set to 25 u, under restraints that keep the channel whole, its back bonds free of anions, the anions apart and the film unpolarised. Then r²SCAN relaxed it for up to about eight steps at one k-point, with the channel's inner planes held, and lined up the two sides by the potentials at their atoms. The insulator's edges are medians over 6 cells of the glass alone, which PET-MAD quenched and r²SCAN relaxed. They are from PBE0 with 1/ε∞ of exact exchange, in one snapshot of PET-MAD's zero-point and 300 K vibrations. The channel's edges are HSE06's at r²SCAN's lattice, with the valence edge raised as spin–orbit coupling raises r²SCAN's. The code is our DFT code, but for the channel's lattice and spin–orbit shift and the glass's ε∞, which are VASP's.", "check_against_measurements": {"summary": "This method failed its check, against internal photoemission from one group on 12 channels and photoemission from seven groups on silicon. Between channels, a change in the insulator's conduction edge over the channel's valence edge was 0.68 eV off (root mean square), where 0.5 was allowed and predicting no change gives 0.70. A change of insulator was 0.69 eV off for electrons, against 0.64, and 0.87 for holes, against 0.92. Without silica, both were about twice as far off as predicting no change. Against internal photoemission, the conduction edges of insulators other than silica lay 0.5 eV too low on silicon, on average, and 0.5 eV too high on germanium. Barriers for holes were 0.7 eV too high on average, and Al₂O₃'s and HfO₂'s on silicon 0.9 to 2.3 eV too high. Nine of the alloy channels weren't compared, SiGe among them. The channel's gap, which the barrier for electrons subtracts, is unchecked, as are the density, the permittivity and the bonds.", "properties": {}}, "caveats": ["The potential feels no long-range field, and it sets where the ions near the interface end up, and so the interface's dipole. Melting eight pairs again in r²SCAN moved their mean barriers by up to 0.7 eV, and the standard errors leave that out.", "A stack has a gap if r²SCAN gives it over 0.3 eV at its one k-point. The others are averaged in, and the mean is unsound if they are the majority.", "By our own rule, a cell is partly crystallised if its cations' strongest Bragg peak is over half a perfect crystal's. Glassy ones have 0.15 to 0.4 of it, and some lie between.", "The hybrid's gaps of these glasses can miss those of real films by about 2 eV either way. Silica's is 9.9 eV against a measured 8.9 (Afanas'ev and Stesmans, 2000)."], "caution": "Some of these results are doubtful; see the notes after them.", "this_stack": {"electron_barrier_ev": 2.765, "hole_barrier_ev": 3.083, "r2scan_gap_at_one_k_point_ev": 1.132}, "mean_of_all_stacks": {"electron_barrier_ev": 2.95, "hole_barrier_ev": 2.897, "percent_with_a_gap": 100.0}, "partly_crystallised": false, "strongest_bragg_peak_of_the_cations": 0.2, "mean_atom_of_the_channel_faces": {"bonds_to_insulator_anions": 2.062, "bonds_to_insulator_cations": 0.062, "bonds_along_the_face": 0.0, "share_with_under_four_bonds": 0.062}, "largest_force_left_ev_angstrom": 0.274, "quench_ps": 14.1, "structure_from_learned_potential": {"lattice_angstrom": [[12.697, 0.0, 0.0], [0.0, 12.697, 0.0], [0.0, 0.0, 34.906]], "sites_fractional": [["Ga", 0.0087, 0.9997, 0.4455], ["In", 0.2186, 0.2015, 0.4547], ["Ga", 0.9949, 0.4732, 0.4557], ["In", 0.2873, 0.7573, 0.4371], ["Ga", 0.4907, 0.9705, 0.4442], ["In", 0.8041, 0.2665, 0.4683], ["Ga", 0.5428, 0.4504, 0.4793], ["In", 0.7927, 0.8222, 0.4526], ["Sb", 0.1206, 0.3639, 0.4098], ["Sb", 0.3889, 0.1271, 0.4101], ["Sb", 0.1189, 0.8646, 0.403], ["Sb", 0.4132, 0.5981, 0.4116], ["Sb", 0.6372, 0.3616, 0.4198], ["Sb", 0.8864, 0.1318, 0.4088], ["Sb", 0.6238, 0.866, 0.4019], ["Sb", 0.8852, 0.6314, 0.4148], ["Ga", 0.0017, 0.2505, 0.3624], ["In", 0.255, 0.0046, 0.3634], ["Ga", 0.9939, 0.7416, 0.3621], ["In", 0.2548, 0.5026, 0.3655], ["Ga", 0.5046, 0.2535, 0.3659], ["In", 0.7531, 0.0061, 0.3624], ["Ga", 0.4958, 0.7386, 0.3622], ["In", 0.7491, 0.5023, 0.3677], ["Sb", 0.1164, 0.125, 0.3183], ["Sb", 0.3836, 0.375, 0.3183], ["Sb", 0.1164, 0.625, 0.3183], ["Sb", 0.3836, 0.875, 0.3183], ["Sb", 0.6164, 0.125, 0.3183], ["Sb", 0.8836, 0.375, 0.3183], ["Sb", 0.6164, 0.625, 0.3183], ["Sb", 0.8836, 0.875, 0.3183], ["Ga", 0.0, 0.0, 0.2728], ["In", 0.25, 0.25, 0.2728], ["Ga", 0.0, 0.5, 0.2728], ["In", 0.25, 0.75, 0.2728], ["Ga", 0.5, 0.0, 0.2728], ["In", 0.75, 0.25, 0.2728], ["Ga", 0.5, 0.5, 0.2728], ["In", 0.75, 0.75, 0.2728], ["Sb", 0.1164, 0.375, 0.2273], ["Sb", 0.3836, 0.125, 0.2273], ["Sb", 0.1164, 0.875, 0.2273], ["Sb", 0.3836, 0.625, 0.2273], ["Sb", 0.6164, 0.375, 0.2273], ["Sb", 0.8836, 0.125, 0.2273], ["Sb", 0.6164, 0.875, 0.2273], ["Sb", 0.8836, 0.625, 0.2273], ["Ga", 0.0, 0.25, 0.1819], ["In", 0.25, 0.0, 0.1819], ["Ga", 0.0, 0.75, 0.1819], ["In", 0.25, 0.5, 0.1819], ["Ga", 0.5, 0.25, 0.1819], ["In", 0.75, 0.0, 0.1819], ["Ga", 0.5, 0.75, 0.1819], ["In", 0.75, 0.5, 0.1819], ["Sb", 0.1164, 0.125, 0.1364], ["Sb", 0.3836, 0.375, 0.1364], ["Sb", 0.1164, 0.625, 0.1364], ["Sb", 0.3836, 0.875, 0.1364], ["Sb", 0.6164, 0.125, 0.1364], ["Sb", 0.8836, 0.375, 0.1364], ["Sb", 0.6164, 0.625, 0.1364], ["Sb", 0.8836, 0.875, 0.1364], ["Ga", 0.999, 0.0043, 0.0909], ["In", 0.2517, 0.2501, 0.0882], ["Ga", 0.0073, 0.4955, 0.0944], ["In", 0.2518, 0.7496, 0.0885], ["Ga", 0.5002, 0.0024, 0.0896], ["In", 0.7521, 0.2469, 0.0923], ["Ga", 0.4953, 0.5042, 0.0894], ["In", 0.7456, 0.7545, 0.0915], ["Sb", 0.1146, 0.3845, 0.0437], ["Sb", 0.3904, 0.1288, 0.0406], ["Sb", 0.1191, 0.8858, 0.0444], ["Sb", 0.3841, 0.6281, 0.0377], ["Sb", 0.6219, 0.3771, 0.0477], ["Sb", 0.875, 0.119, 0.0451], ["Sb", 0.6171, 0.8763, 0.0437], ["Sb", 0.8931, 0.6266, 0.0541], ["Ga", 0.968, 0.2745, 0.006], ["In", 0.2809, 0.9719, 0.9972], ["Ga", 0.0015, 0.7463, 0.0069], ["In", 0.207, 0.546, 0.9967], ["Ga", 0.5395, 0.2383, 0.9983], ["In", 0.7273, 0.012, 0.9929], ["Ga", 0.4937, 0.7697, 0.9934], ["In", 0.7884, 0.4806, 0.0107], ["Al", 0.7594, 0.3166, 0.6422], ["O", 0.0356, 0.0395, 0.7778], ["O", 0.615, 0.5941, 0.7032], ["O", 0.0933, 0.8669, 0.5365], ["Al", 0.3056, 0.5593, 0.908], ["O", 0.5404, 0.6334, 0.6322], ["O", 0.0891, 0.5482, 0.4874], ["O", 0.8271, 0.9779, 0.6151], ["O", 0.3528, 0.8932, 0.7541], ["O", 0.5257, 0.3746, 0.8732], ["O", 0.8051, 0.4092, 0.7511], ["O", 0.2789, 0.3941, 0.7193], ["La", 0.9703, 0.6707, 0.6359], ["O", 0.8394, 0.4985, 0.8263], ["O", 0.8811, 0.0044, 0.8467], ["O", 0.1623, 0.6653, 0.6625], ["O", 0.9235, 0.911, 0.4764], ["La", 0.2153, 0.5611, 0.6086], ["Al", 0.3714, 0.4366, 0.6836], ["O", 0.296, 0.6738, 0.768], ["O", 0.7294, 0.8314, 0.5076], ["Al", 0.9633, 0.1398, 0.9346], ["Al", 0.5639, 0.8585, 0.8299], ["Al", 0.776, 0.09, 0.6417], ["O", 0.9292, 0.59, 0.9142], ["O", 0.5664, 0.7188, 0.9505], ["O", 0.2232, 0.1609, 0.7791], ["La", 0.2096, 0.8464, 0.654], ["Al", 0.3563, 0.8519, 0.5066], ["O", 0.0613, 0.2781, 0.6289], ["Al", 0.4992, 0.6494, 0.6819], ["O", 0.5818, 0.8404, 0.8792], ["La", 0.7232, 0.5706, 0.6451], ["Al", 0.3536, 0.7913, 0.7869], ["La", 0.9855, 0.5018, 0.5492], ["O", 0.4996, 0.7829, 0.6997], ["Al", 0.2087, 0.3805, 0.8496], ["O", 0.2858, 0.6867, 0.8885], ["O", 0.3884, 0.3188, 0.5688], ["La", 0.7219, 0.2364, 0.932], ["O", 0.6739, 0.1846, 0.8719], ["O", 0.6153, 0.1269, 0.9757], ["La", 0.5129, 0.5562, 0.8249], ["O", 0.3314, 0.954, 0.6825], ["Al", 0.0814, 0.1719, 0.7781], ["La", 0.5989, 0.519, 0.9315], ["La", 0.0114, 0.434, 0.802], ["La", 0.2139, 0.0576, 0.7187], ["O", 0.1795, 0.0447, 0.8634], ["O", 0.985, 0.2517, 0.8009], ["O", 0.6521, 0.5635, 0.7819], ["O", 0.4232, 0.5163, 0.9268], ["O", 0.4401, 0.1436, 0.8988], ["Al", 0.8403, 0.6648, 0.9416], ["O", 0.5061, 0.1773, 0.525], ["O", 0.4662, 0.4469, 0.7784], ["O", 0.291, 0.486, 0.8652], ["O", 0.9724, 0.8122, 0.8765], ["La", 0.4451, 0.7326, 0.582], ["O", 0.7818, 0.869, 0.7275], ["Al", 0.7341, 0.4461, 0.8556], ["O", 0.0307, 0.0251, 0.9218], ["La", 0.5833, 0.0918, 0.7745], ["O", 0.6525, 0.5549, 0.8672], ["O", 0.1956, 0.4244, 0.8009], ["Al", 0.7832, 0.5209, 0.779], ["La", 0.8633, 0.9247, 0.91], ["O", 0.6367, 0.7849, 0.5707], ["O", 0.294, 0.2742, 0.8528], ["O", 0.1692, 0.4579, 0.555], ["O", 0.5092, 0.9815, 0.818], ["O", 0.091, 0.9774, 0.6785], ["O", 0.9211, 0.7673, 0.9621], ["O", 0.1899, 0.0878, 0.5987], ["O", 0.4943, 0.3808, 0.6766], ["O", 0.8424, 0.6409, 0.7653], ["O", 0.8306, 0.5892, 0.5906], ["O", 0.4094, 0.879, 0.976], ["O", 0.5234, 0.0099, 0.7195], ["La", 0.964, 0.3991, 0.9174], ["La", 0.486, 0.9897, 0.9269], ["O", 0.3832, 0.5759, 0.6898], ["O", 0.8991, 0.6457, 0.513], ["Al", 0.1659, 0.0008, 0.9115], ["O", 0.0295, 0.5022, 0.6179], ["O", 0.743, 0.1466, 0.5069], ["O", 0.0741, 0.663, 0.5651], ["O", 0.0703, 0.2352, 0.7317], ["O", 0.7036, 0.2691, 0.6872], ["La", 0.6012, 0.4061, 0.7341], ["O", 0.9846, 0.0779, 0.5601], ["O", 0.4184, 0.1634, 0.626], ["La", 0.8414, 0.9489, 0.7822], ["O", 0.2724, 0.7371, 0.499], ["O", 0.3166, 0.4252, 0.6373], ["La", 0.4877, 0.4312, 0.6022], ["Al", 0.4009, 0.2685, 0.5222], ["O", 0.3211, 0.9528, 0.5378], ["Al", 0.5871, 0.2726, 0.847], ["O", 0.7533, 0.5795, 0.9647], ["La", 0.9091, 0.8941, 0.6807], ["O", 0.6877, 0.8457, 0.8039], ["La", 0.0855, 0.6967, 0.9169], ["O", 0.0307, 0.236, 0.9604], ["O", 0.645, 0.0526, 0.6471], ["Al", 0.6455, 0.7972, 0.9201], ["La", 0.7339, 0.6496, 0.5376], ["O", 0.8675, 0.0875, 0.6812], ["O", 0.5079, 0.2401, 0.7409], ["O", 0.077, 0.3849, 0.8646], ["O", 0.9661, 0.8006, 0.7909], ["La", 0.2571, 0.2526, 0.6146], ["O", 0.55, 0.3244, 0.9544], ["O", 0.6314, 0.0016, 0.5542], ["O", 0.6709, 0.4072, 0.6204], ["Al", 0.1222, 0.7895, 0.576], ["La", 0.3568, 0.306, 0.7807], ["O", 0.4175, 0.3877, 0.4941], ["O", 0.4944, 0.2083, 0.8176], ["O", 0.6879, 0.3475, 0.8237], ["La", 0.0176, 0.1049, 0.625], ["La", 0.5274, 0.1695, 0.6778], ["O", 0.985, 0.7386, 0.7066], ["O", 0.2786, 0.2072, 0.5104], ["O", 0.3727, 0.8916, 0.4582], ["O", 0.7759, 0.1272, 0.7736], ["O", 0.1089, 0.0813, 0.4699], ["Al", 0.608, 0.8777, 0.5276], ["La", 0.8391, 0.0033, 0.5444], ["Al", 0.4334, 0.906, 0.7129], ["O", 0.8657, 0.3594, 0.9805], ["O", 0.3777, 0.9238, 0.882], ["La", 0.0733, 0.9248, 0.8325], ["O", 0.045, 0.6148, 0.8479], ["O", 0.482, 0.756, 0.8067], ["O", 0.1101, 0.6742, 0.9838], ["O", 0.4772, 0.8894, 0.6135], ["O", 0.798, 0.7474, 0.6511], ["O", 0.9055, 0.2221, 0.899], ["O", 0.2603, 0.0386, 0.9446], ["La", 0.0418, 0.7351, 0.4948], ["La", 0.6548, 0.874, 0.6291], ["La", 0.8788, 0.6849, 0.8461], ["O", 0.8034, 0.2052, 0.6172], ["La", 0.159, 0.0439, 0.5346], ["O", 0.7687, 0.7415, 0.9076], ["La", 0.4382, 0.0383, 0.5815], ["O", 0.0882, 0.421, 0.6891], ["La", 0.8585, 0.2396, 0.7254], ["Al", 0.1639, 0.3126, 0.7051], ["O", 0.1723, 0.8616, 0.9008], ["La", 0.3533, 0.0828, 0.8439], ["Al", 0.9674, 0.6994, 0.7547], ["O", 0.2587, 0.8149, 0.826], ["La", 0.8398, 0.1859, 0.8376], ["O", 0.5734, 0.9878, 0.4871], ["La", 0.6638, 0.7392, 0.7479], ["La", 0.2037, 0.6204, 0.8218], ["O", 0.2514, 0.7669, 0.5944], ["O", 0.0485, 0.829, 0.6174], ["O", 0.7755, 0.3983, 0.9002], ["O", 0.3708, 0.5632, 0.5684], ["La", 0.2762, 0.5207, 0.5118], ["O", 0.6039, 0.5303, 0.5148], ["O", 0.8702, 0.3896, 0.6593], ["O", 0.8384, 0.0844, 0.9502], ["O", 0.1973, 0.5268, 0.9368], ["Al", 0.0065, 0.394, 0.6486], ["La", 0.1963, 0.5812, 0.7193], ["O", 0.4826, 0.8159, 0.5232], ["Al", 0.6137, 0.0983, 0.515], ["O", 0.0637, 0.5995, 0.7659], ["La", 0.3968, 0.3147, 0.9104], ["Al", 0.2891, 0.823, 0.8766], ["O", 0.2339, 0.2102, 0.6822], ["O", 0.6824, 0.9203, 0.9416], ["O", 0.9077, 0.3907, 0.4878]]}, "structure_after_r2scan": {"lattice_angstrom": [[12.697, 0.0, 0.0], [0.0, 12.697, 0.0], [0.0, 0.0, 34.906]], "sites_fractional": [["Ga", 0.0041, 0.9954, 0.4441], ["In", 0.2129, 0.1945, 0.4528], ["Ga", 0.9883, 0.4692, 0.459], ["In", 0.2815, 0.7584, 0.4372], ["Ga", 0.4902, 0.9703, 0.4433], ["In", 0.7936, 0.2626, 0.4685], ["Ga", 0.5267, 0.4511, 0.4706], ["In", 0.796, 0.8175, 0.4543], ["Sb", 0.1144, 0.3615, 0.4111], ["Sb", 0.389, 0.1283, 0.4093], ["Sb", 0.1162, 0.8638, 0.4017], ["Sb", 0.409, 0.6002, 0.4116], ["Sb", 0.6359, 0.3581, 0.4163], ["Sb", 0.8818, 0.1311, 0.4092], ["Sb", 0.6257, 0.8618, 0.4034], ["Sb", 0.8867, 0.6301, 0.4158], ["Ga", 0.9992, 0.2487, 0.3626], ["In", 0.255, 0.0043, 0.3633], ["Ga", 0.9919, 0.7393, 0.3619], ["In", 0.2516, 0.4989, 0.3666], ["Ga", 0.5054, 0.2539, 0.365], ["In", 0.7502, 0.0039, 0.3629], ["Ga", 0.496, 0.7388, 0.3624], ["In", 0.7502, 0.5029, 0.368], ["Sb", 0.1164, 0.125, 0.3183], ["Sb", 0.3836, 0.375, 0.3183], ["Sb", 0.1164, 0.625, 0.3183], ["Sb", 0.3836, 0.875, 0.3183], ["Sb", 0.6164, 0.125, 0.3183], ["Sb", 0.8836, 0.375, 0.3183], ["Sb", 0.6164, 0.625, 0.3183], ["Sb", 0.8836, 0.875, 0.3183], ["Ga", 0.0, 0.0, 0.2728], ["In", 0.25, 0.25, 0.2728], ["Ga", 0.0, 0.5, 0.2728], ["In", 0.25, 0.75, 0.2728], ["Ga", 0.5, 0.0, 0.2728], ["In", 0.75, 0.25, 0.2728], ["Ga", 0.5, 0.5, 0.2728], ["In", 0.75, 0.75, 0.2728], ["Sb", 0.1164, 0.375, 0.2273], ["Sb", 0.3836, 0.125, 0.2273], ["Sb", 0.1164, 0.875, 0.2273], ["Sb", 0.3836, 0.625, 0.2273], ["Sb", 0.6164, 0.375, 0.2273], ["Sb", 0.8836, 0.125, 0.2273], ["Sb", 0.6164, 0.875, 0.2273], ["Sb", 0.8836, 0.625, 0.2273], ["Ga", 0.0, 0.25, 0.1819], ["In", 0.25, 0.0, 0.1819], ["Ga", 0.0, 0.75, 0.1819], ["In", 0.25, 0.5, 0.1819], ["Ga", 0.5, 0.25, 0.1819], ["In", 0.75, 0.0, 0.1819], ["Ga", 0.5, 0.75, 0.1819], ["In", 0.75, 0.5, 0.1819], ["Sb", 0.1164, 0.125, 0.1364], ["Sb", 0.3836, 0.375, 0.1364], ["Sb", 0.1164, 0.625, 0.1364], ["Sb", 0.3836, 0.875, 0.1364], ["Sb", 0.6164, 0.125, 0.1364], ["Sb", 0.8836, 0.375, 0.1364], ["Sb", 0.6164, 0.625, 0.1364], ["Sb", 0.8836, 0.875, 0.1364], ["Ga", 0.9939, 0.0096, 0.091], ["In", 0.2469, 0.2541, 0.0882], ["Ga", 0.0041, 0.4979, 0.0941], ["In", 0.2477, 0.7531, 0.0883], ["Ga", 0.4978, 0.0039, 0.0893], ["In", 0.7509, 0.2481, 0.0923], ["Ga", 0.4916, 0.507, 0.0897], ["In", 0.74, 0.7598, 0.0916], ["Sb", 0.1069, 0.3849, 0.0424], ["Sb", 0.3839, 0.1308, 0.0418], ["Sb", 0.1095, 0.8879, 0.0455], ["Sb", 0.3778, 0.6296, 0.0375], ["Sb", 0.6158, 0.3776, 0.0496], ["Sb", 0.8701, 0.1211, 0.0434], ["Sb", 0.6112, 0.8789, 0.0424], ["Sb", 0.8812, 0.6239, 0.0551], ["Ga", 0.9557, 0.2808, 0.0038], ["In", 0.2682, 0.9783, 0.999], ["Ga", 0.9872, 0.7482, 0.0099], ["In", 0.1965, 0.5501, 0.9972], ["Ga", 0.5283, 0.2438, 0.0004], ["In", 0.7131, 0.0222, 0.9914], ["Ga", 0.4813, 0.7747, 0.9928], ["In", 0.7728, 0.4835, 0.0098], ["Al", 0.7423, 0.3202, 0.6435], ["O", 0.0081, 0.044, 0.7819], ["O", 0.5943, 0.5911, 0.6985], ["O", 0.0704, 0.8621, 0.5468], ["Al", 0.2866, 0.5647, 0.9069], ["O", 0.4996, 0.6471, 0.6321], ["O", 0.0821, 0.5335, 0.4928], ["O", 0.8137, 0.9823, 0.6132], ["O", 0.3194, 0.8837, 0.7503], ["O", 0.5361, 0.3527, 0.882], ["O", 0.7854, 0.4173, 0.7495], ["O", 0.2644, 0.3737, 0.7177], ["La", 0.9437, 0.6518, 0.6536], ["O", 0.8116, 0.5083, 0.8239], ["O", 0.8624, 0.0043, 0.8481], ["O", 0.1353, 0.6379, 0.6736], ["O", 0.9214, 0.9119, 0.4777], ["La", 0.1957, 0.5616, 0.6139], ["Al", 0.354, 0.4265, 0.683], ["O", 0.2846, 0.6664, 0.7742], ["O", 0.7199, 0.8302, 0.507], ["Al", 0.9423, 0.1493, 0.9326], ["Al", 0.5437, 0.8653, 0.8271], ["Al", 0.7626, 0.0974, 0.6385], ["O", 0.9142, 0.5952, 0.9193], ["O", 0.5454, 0.7267, 0.9479], ["O", 0.2058, 0.1596, 0.7771], ["La", 0.1713, 0.8205, 0.6698], ["Al", 0.3507, 0.859, 0.5044], ["O", 0.0435, 0.281, 0.6259], ["Al", 0.4729, 0.6462, 0.6825], ["O", 0.5744, 0.848, 0.8757], ["La", 0.6793, 0.5911, 0.6341], ["Al", 0.3293, 0.7948, 0.7877], ["La", 0.965, 0.5028, 0.5532], ["O", 0.4777, 0.7779, 0.7017], ["Al", 0.1924, 0.3868, 0.8464], ["O", 0.2644, 0.6943, 0.8894], ["O", 0.3609, 0.3407, 0.5563], ["La", 0.6961, 0.2469, 0.9272], ["O", 0.6645, 0.1728, 0.8688], ["O", 0.6003, 0.1349, 0.9752], ["La", 0.4872, 0.5769, 0.8163], ["O", 0.3083, 0.9391, 0.6781], ["Al", 0.0639, 0.1702, 0.7743], ["La", 0.5813, 0.5249, 0.9284], ["La", 0.9881, 0.4416, 0.8024], ["La", 0.2064, 0.0614, 0.7137], ["O", 0.1632, 0.0521, 0.8655], ["O", 0.9655, 0.2603, 0.7916], ["O", 0.6336, 0.5756, 0.7772], ["O", 0.4048, 0.517, 0.9236], ["O", 0.4225, 0.1455, 0.9], ["Al", 0.822, 0.6706, 0.9448], ["O", 0.4953, 0.1735, 0.5276], ["O", 0.4481, 0.4489, 0.775], ["O", 0.2648, 0.4967, 0.8637], ["O", 0.9561, 0.8129, 0.8795], ["La", 0.412, 0.7403, 0.5822], ["O", 0.767, 0.8831, 0.7245], ["Al", 0.7078, 0.4489, 0.8527], ["O", 0.0104, 0.0327, 0.9216], ["La", 0.5645, 0.0887, 0.7726], ["O", 0.6193, 0.5539, 0.8629], ["O", 0.1759, 0.4351, 0.7979], ["Al", 0.7646, 0.5321, 0.7758], ["La", 0.8446, 0.9305, 0.9106], ["O", 0.6231, 0.7731, 0.5701], ["O", 0.2838, 0.2851, 0.8504], ["O", 0.1515, 0.4302, 0.5653], ["O", 0.4804, 0.9846, 0.8157], ["O", 0.0728, 0.9787, 0.6776], ["O", 0.9044, 0.7712, 0.9658], ["O", 0.1916, 0.0972, 0.5929], ["O", 0.4777, 0.374, 0.6762], ["O", 0.8273, 0.6483, 0.7603], ["O", 0.8029, 0.5786, 0.5848], ["O", 0.3958, 0.8853, 0.978], ["O", 0.4884, 0.0113, 0.7181], ["La", 0.9469, 0.4064, 0.9152], ["La", 0.4711, 0.9933, 0.9277], ["O", 0.3629, 0.5646, 0.6926], ["O", 0.894, 0.6452, 0.5131], ["Al", 0.1472, 0.0084, 0.9135], ["O", 0.0041, 0.5038, 0.6217], ["O", 0.7308, 0.1448, 0.5071], ["O", 0.0743, 0.6537, 0.5653], ["O", 0.0596, 0.2128, 0.7251], ["O", 0.684, 0.2689, 0.6876], ["La", 0.5885, 0.4098, 0.7313], ["O", 0.9763, 0.0785, 0.5611], ["O", 0.4228, 0.2097, 0.6179], ["La", 0.8227, 0.9491, 0.7816], ["O", 0.2529, 0.7577, 0.4973], ["O", 0.3, 0.4189, 0.6369], ["La", 0.4727, 0.3938, 0.605], ["Al", 0.3936, 0.2626, 0.5161], ["O", 0.3127, 0.9525, 0.5378], ["Al", 0.5774, 0.2646, 0.8463], ["O", 0.7299, 0.5874, 0.9666], ["La", 0.8898, 0.905, 0.6772], ["O", 0.659, 0.8576, 0.7966], ["La", 0.0686, 0.7039, 0.9213], ["O", 0.014, 0.2447, 0.9574], ["O", 0.633, 0.0571, 0.647], ["Al", 0.6283, 0.8035, 0.9183], ["La", 0.7192, 0.644, 0.5306], ["O", 0.8589, 0.0977, 0.6765], ["O", 0.4917, 0.2382, 0.7401], ["O", 0.0607, 0.3807, 0.8619], ["O", 0.9473, 0.8006, 0.7953], ["La", 0.2254, 0.2735, 0.6021], ["O", 0.5289, 0.3339, 0.9587], ["O", 0.6248, 0.9943, 0.5553], ["O", 0.6523, 0.4098, 0.6231], ["Al", 0.0964, 0.7798, 0.5854], ["La", 0.3461, 0.3026, 0.7798], ["O", 0.4109, 0.3714, 0.484], ["O", 0.4799, 0.2081, 0.8177], ["O", 0.6734, 0.3427, 0.8225], ["La", 0.0145, 0.1062, 0.6261], ["La", 0.5125, 0.1728, 0.6768], ["O", 0.978, 0.7619, 0.7108], ["O", 0.27, 0.2004, 0.5085], ["O", 0.3689, 0.895, 0.4558], ["O", 0.7576, 0.1262, 0.7728], ["O", 0.1035, 0.0771, 0.4688], ["Al", 0.5966, 0.8724, 0.5278], ["La", 0.8331, 0.0025, 0.5429], ["Al", 0.4078, 0.9001, 0.711], ["O", 0.853, 0.3661, 0.9795], ["O", 0.3618, 0.927, 0.8833], ["La", 0.0502, 0.9346, 0.8355], ["O", 0.0131, 0.6014, 0.8492], ["O", 0.4561, 0.765, 0.808], ["O", 0.099, 0.6798, 0.9874], ["O", 0.464, 0.9023, 0.61], ["O", 0.7713, 0.7422, 0.6565], ["O", 0.8842, 0.2305, 0.8969], ["O", 0.2404, 0.0444, 0.9471], ["La", 0.048, 0.7289, 0.5005], ["La", 0.6383, 0.8838, 0.6238], ["La", 0.8587, 0.6875, 0.8486], ["O", 0.7778, 0.2143, 0.6143], ["La", 0.144, 0.0324, 0.5339], ["O", 0.7517, 0.7434, 0.9092], ["La", 0.4105, 0.051, 0.583], ["O", 0.0713, 0.4102, 0.6903], ["La", 0.8458, 0.2454, 0.724], ["Al", 0.1486, 0.2989, 0.7002], ["O", 0.1543, 0.8694, 0.903], ["La", 0.3353, 0.0866, 0.8444], ["Al", 0.9544, 0.7086, 0.7567], ["O", 0.2361, 0.8239, 0.8268], ["La", 0.8287, 0.1859, 0.8345], ["O", 0.5625, 0.9854, 0.4886], ["La", 0.6558, 0.7452, 0.7384], ["La", 0.1738, 0.633, 0.8254], ["O", 0.2233, 0.7642, 0.6072], ["O", 0.0159, 0.8001, 0.6265], ["O", 0.7575, 0.412, 0.8981], ["O", 0.34, 0.5705, 0.5691], ["La", 0.2649, 0.4819, 0.5202], ["O", 0.5914, 0.527, 0.5065], ["O", 0.8579, 0.3764, 0.6638], ["O", 0.8183, 0.095, 0.9489], ["O", 0.1805, 0.5363, 0.9376], ["Al", 0.9893, 0.3896, 0.6497], ["La", 0.191, 0.5538, 0.7289], ["O", 0.4714, 0.8109, 0.5217], ["Al", 0.6035, 0.0929, 0.5174], ["O", 0.0463, 0.6059, 0.7672], ["La", 0.384, 0.3174, 0.9108], ["Al", 0.2691, 0.8305, 0.8776], ["O", 0.2146, 0.203, 0.6729], ["O", 0.6636, 0.9253, 0.9414], ["O", 0.8943, 0.3869, 0.4878]]}, "definitions": "The barrier for holes is the channel's valence edge less the insulator's, and that for electrons is the insulator's conduction edge less the channel's. By our own rule, the glass's valence edge passes over one filled level for every 20 anions, which in oxides usually puts it 0.2 to 0.7 eV under the highest, and with nitrogen can put it further. Its conduction edge passes over up to as many empty levels that are spread over fewer than ten atoms.", "notes_on_the_results": {"caveats": ["The channel has next to no gap in this calculation, and any that the real one has would lower the barrier for electrons."]}, "run_times": ["r²SCAN and HSE06 on the channel's crystal in our DFT code (8 atoms): 296 s on 16 vCPUs (Intel Xeon).", "melt, quench and vibrations of the glass with PET-MAD, 6 runs (100 atoms): 806 to 864 s each on 4 vCPUs (Intel Xeon).", "r²SCAN relaxation of the glass in our DFT code, 6 runs (100 atoms): 93 to 363 s each on 16 vCPUs (AMD EPYC, Intel Xeon).", "levels of the glass in our DFT code, once with HSE06 and twice with dielectric-dependent PBE0, 6 runs (100 atoms): 216 to 385 s each on 16 vCPUs (AMD EPYC).", "melt and quench of the insulator on the channel with PET-MAD, 10 runs (265 atoms): 784 to 1,376 s each on 16 vCPUs (AMD EPYC, Intel Xeon).", "r²SCAN relaxation of the stack in our DFT code, 10 runs (265 atoms): 485 to 908 s each on 16 vCPUs (AMD EPYC, Intel Xeon)."]}